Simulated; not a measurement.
{"formula": "InCrBr3", "space_group": "P2_1/c", "property": "effective masses", "method": {"name": "r²SCAN+U+rVV10 without spin–orbit coupling or phonons, as the bare bands' conductivity masses, averaged over each edge's carriers at 300 K", "program": "The DFT code and BoltzTraP2 26.3.1"}, "notes": ["A carrier's mass is the harmonic mean over directions.", "The distance to the next band is the least at one k-point, among the states within 0.1 eV of the edge.", "Spin–orbit coupling on its heavy atoms can change the masses markedly.", "The moments are held in their order, which a real crystal may have lost at 300 K. Another order, even of nearly the same energy, can halve or double a heavy mass.", "These masses can depend strongly on the U, and with the same U two codes differed by a quarter in one of our tests. Real carriers in such a crystal may hop as small polarons, which are left out.", "The remaining notes are on the crystal's structure and ground state.", "In our tests on five chlorides and bromides, the gap in r²SCAN with a U was up to 1.5 eV too narrow.", "r²SCAN+U+rVV10 can choose the wrong magnetic order, or give one to a crystal that really has none."], "caution": "Some of these results are doubtful; see the notes after them.", "structure": {"cell": {"a": 4.093, "b": 14.854, "c": 9.329, "beta": 94.19}, "sites": [["In", "4e", 0.2374, 0.169, 0.4625], ["Cr", "4e", 0.2395, 0.5512, 0.6588], ["Br", "4e", 0.208, 0.1027, 0.0321], ["Br", "4e", 0.2578, 0.7051, 0.7744], ["Br", "4e", 0.2925, 0.5064, 0.1702]], "relaxed_in": "r²SCAN+U+rVV10 (U = 1 eV on Cr)", "starting_structure": "a calculated one from the Materials Project"}, "values": {"electron_mass_mₑ": 2.3, "electron_masses_by_direction_mₑ": {"along b": 1.5, "at 19° from [101]": 1.7, "at 24° from [10−1]": 17}, "electron_density_of_states_mass_mₑ": 4.2, "effective_density_of_conduction_states_at_300_K_per_cm3": 2.2e+20, "distance_to_the_next_conduction_band_of_its_spin_eV": 0.0, "hole_mass_mₑ": 7.3, "hole_masses_by_direction_mₑ": {"at 9° from [10−1]": 4.5, "at 32° from the normal to the bc plane": 9.2, "along b": 12}, "hole_density_of_states_mass_mₑ": 7.4, "effective_density_of_valence_states_at_300_K_per_cm3": 5e+20, "distance_to_the_next_valence_band_of_its_spin_eV": 0.0}, "ground_state": {"method": "r²SCAN+U+rVV10", "program": "dft", "energy_above_hull_meV_per_atom": 3, "magnetic_order": "antiferromagnetic"}, "notes_on_the_results": {"notes": ["Two bands of one spin meet at the conduction bottom.", "The gap of these bands, 1.40 eV, is well under HSE06's, 2.45, but HSE06 can overstate the gaps of such compounds, so either may be the nearer.", "The magnetic cell is twice as large as the crystal's primitive cell. That folds the bands, so the next band can be the same one, brought from another wavevector."], "on_the_method": {"known_error": "We have no test on magnets or on bands as narrow as its holes', whose masses depend strongly on the functional and the U, and whose real carriers often hop as small polarons."}}, "run_times": {"this_property": ["r²SCAN+U+rVV10 single point with band energies, 9 runs (40 atoms, 40 k-points, spin-polarised): from 58 s (bands at 20 k-points) to 9.2 min (bands at 160 k-points) on 16 vCPUs, summing to 39 min.", "BoltzTraP2, band interpolation and Boltzmann transport (40 atoms, 20 bands, 382 irreducible k-points): 4 s on 4 vCPUs (AMD EPYC).", "Together these used 10 vCPU-hours."]}}